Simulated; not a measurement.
{"title": "A matched pair for the selective deposition of P-doped Si: PH₃, with no inhibitor, on H-terminated Si and on SiO₂", "precursor": "PH₃ [phosphine]", "series": ["Selective deposition: PH₃ [phosphine], with no inhibitor, on two surfaces. The first is each member in turn, and the second is amorphous SiO₂ with 4.1 OH per nm²", "Selective deposition: each precursor, with no inhibitor, on two surfaces. The first is Si(100)-(2×1), with one H on each dimer atom, and the second is amorphous SiO₂ with 4.1 OH per nm²"], "method": "Plane-wave PAW DFT, on periodic slabs. Learned potentials quenched any glass and proposed the poses and paths, and r²SCAN+rVV10 refined the lowest, so it gives the structures, bond lengths and charges. The other functionals' energies are single points on those structures, with hybrids only where the slab has a gap. A lower pose or path may exist, and only a few sorts of first reaction were searched.", "known_errors": "Such calculations failed our test of whether they predict a measured selectivity. A kinetic rule, which we fixed beforehand, turned their energies into a call of growth on one surface, on the other, or with no selectivity. It was right for 22 of 50 published cases (44%), where always saying “no selectivity” is right for 25. Of the 25 selective cases it got 6 and had 3 backwards, and it called 9 of the other 25 selective. Where all the functionals agreed it was right for 19 of 38. On 24 further cases it got 11, as does that same guess. This tests the slabs, the energies and that rule together, and says nothing of any one energy's accuracy. The simpler comparisons of rates that are given here weren't tested themselves, and neither they nor the methods' agreement should be read as a forecast of whether or where a film grows. Each surface is one small, ideal patch, which is taken to stay as it is. A rate is that of the most reactive site that was found, however scarce, so a face with few such sites can seem as reactive as one with many. Steps, grain boundaries, dirt, later reactions, the precursor's decomposition in the gas and the growth of nuclei are left out, so a ratio of first steps' rates isn't a film's selectivity. This method's transition states missed our check against measurements: r²SCAN+rVV10 put 18 of 19, mostly of small molecules on silicon and metals, lower against the gas than experiments do, and was off by 0.38 eV on average (76% of their mean size, or 3.7 decades in a rate at 250 °C), and rev-vdW-DF2 by 0.30 eV (59%). A second check judged r²SCAN+rVV10's mean errors by pass marks that we fixed beforehand. Its measurements are mostly of small molecules, and its desorptions mostly of weakly bound ones, near 200 K. The 55 free-energy barriers to desorption from metals were 22% off, mostly too high, which passes, but is no better than guessing one value for all (rev-vdW-DF2 was 30% off, mostly too low, and misses). Without Au and Ag r²SCAN+rVV10's error is 32%, which would miss. The 31 on bare oxides and graphite were 18% off, which passes (rev-vdW-DF2 was 29% off, and misses). The 20 prefactors of desorption were 1.5 decades off, mostly too high, which only just passes, but is no better than guessing one value for all. The 16 free-energy barriers to a first reaction on metals were 26% off, mostly too low, which misses (rev-vdW-DF2 was 26% off, mostly too low, and misses). The 14 free-energy barriers to a layer's decomposition on metals were 51% off, mostly too high, which misses, and is no better than guessing one value for all (rev-vdW-DF2 was 50% off, and misses). The worst was four times too high, in a perfect layer that left its fragments no free site, and 3 more layers gave no value. The 10 chances that a precursor reacts at a collision were 4.2 decades off, too high in 8, which misses, and is no better than guessing one value for all (rev-vdW-DF2 was 4.0 decades off, too high in 8, and misses). About half of those references are our estimates from the dose that saturates a face, whereas the calculation is for its best site. The 12 chances that H₂ or CH₄ reacts at a collision with a metal were 1.6 decades off, too high in 12, which passes (rev-vdW-DF2 was 1.0 decades off, too high in 10, and passes). The 43 full layers' densities were 27% off, which misses. On metals the outcome was right for 42 of 43 molecules that react on heating, and 18 of 27 that leave whole, which misses. Another 5 of its slowest cases hadn't ended. No rate was checked for a precursor of Mo, Ru or Hf, on a native oxide, or for any precursor on a layer. Our H-terminated Si(100) is taken to keep all its H, but a dimer's loss of H₂ costs only 2.2 eV on average in r²SCAN+rVV10. So a hot face has some bare dimers, whose reactions are left out, and can outweigh those that are given. The SiO₂ slab isn't in its lowest form. The values here count from the slab as it was prepared, unless they say otherwise.", "definitions": "Energies are electronic ones, in eV, with no zero-point term. A binding energy, a top and a reaction energy count from the surface and the molecule apart, and are negative where they lie lower. A reaction's top is its highest saddle, or what stands in for one, and its products may lie higher still. Its barrier is that top above the whole molecule's bound state, as it's given. No barrier was searched between that state and the gas or a path's start, so the desorption barrier is taken as the binding's size. A reaction's values are those of the site where its path was followed, and its product may lie lower at another. A table of the fastest reaction's rates takes each method's own fastest at each temperature. A star marks what is bound to the surface, and ·H a molecule or ligand that has taken up a hydrogen.", "rates": {"about": "Rates are by transition-state theory, from each named method's energies on r²SCAN+rVV10's structures, with a value for each temperature. The spread is the range of the methods' logarithms. rev-vdW-DF2 and optB88-vdW are close kin, so their agreement shows little. Gases are ideal, with their translation, rigid rotation, symmetry number and spin. Calculated vibrations are r²SCAN+rVV10's harmonic ones, of the whole molecule and of the surface's light atoms that it engages. A small imaginary one counts as real, and any under 50 cm⁻¹ is raised to that. Estimated vibrations come from a rule of ours, which turns a gas's rigid motions into soft vibrations and is fitted to calculated ones, so their prefactors are only typical ones. On 919 calculated states, most of them outside that fit, it misses the free energy's thermal part by 12% on average (about 13-fold in a rate at 280 °C), and by far more with bulky ligands, so it's shifted to match a like calculated state where there is one. Every site is taken to cover 0.2 nm², to match the calculated one, to ignore its neighbours and to trap each molecule that strikes it while it's empty. Desorption follows from that by detailed balance. “At once” marks a constant over kT/h, about 10¹³ s⁻¹, where this theory fails and no spread is given. A reaction's rate is how fast an unreacted site is converted for good, if that were its only reaction. A product can fall back until its by-product leaves, or until a further step uses it up, which is assumed to take a second. Only the time that a site spends unreacted is counted, so a rate can exceed that step's. The rate includes the wait for a molecule, so it can't exceed the collisions, and methods that all reach that limit may still differ on the barrier. Tunnelling, other conformers and a weakly bound molecule's free gliding are left out, so the spread isn't the whole error. These are single steps on an ideal face, and not rates of growth.", "celsius": [400, 500, 600], "pressures_Pa": {"precursor": 10}}, "surfaces": {"H-terminated Si": {"is": "Si(100)-(2×1), with one H on each dimer atom", "note": "This is the flat monohydride, whereas a wafer that was last cleaned in HF is rougher and richer in H.", "slab's_band_edges_from_the_vacuum_eV": {"r²SCAN+rVV10": {"highest_filled": -5.24, "lowest_empty": -3.56}, "HSE06-D3(BJ)": {"highest_filled": -5.49, "lowest_empty": -3.37}}}, "SiO₂": {"is": "amorphous SiO₂ with 4.1 OH per nm²", "note": "This is one patch of 1.5 nm² of one glass, whose sites differ from each other and from other patches'. It has strained small rings, and hollows about 5 Å deep.", "slab's_band_edges_from_the_vacuum_eV": {"r²SCAN+rVV10": {"highest_filled": -8.15, "lowest_empty": -1.93}, "HSE06-D3(BJ)": {"highest_filled": -9.09, "lowest_empty": -1.75}}}}, "precursor_on_the_clean_surfaces": {"H-terminated Si": {"cell": "1.18 nm², 80 atoms before the gas, 2×2 k-points and 510 eV", "whole_molecule": {"held_by": "no bond or hydrogen bond, going by distances", "shortest_distances_Å": {"its P to the face's H": 2.86}, "binding_energy_eV": {"r²SCAN+rVV10": -0.2, "rev-vdW-DF2": -0.21, "optB88-vdW": -0.26, "HSE06-D3(BJ)": -0.31, "ωB97M-V": -0.28, "spread": "0.11 eV (55%)"}, "vibrations": "calculated", "desorption": {"log10_rate_constant_per_second": {"r²SCAN+rVV10": ["at once", "at once", "at once"], "rev-vdW-DF2": ["at once", "at once", "at once"], "optB88-vdW": ["at once", "at once", "at once"], "HSE06-D3(BJ)": [12.8, 13.0, 13.1], "ωB97M-V": [13.0, 13.2, 13.2]}}}, "fastest_reaction_by_r²SCAN+rVV10_at_500_C": {"equation": "PH₃ → PH₂* + H*, opening one of the face's Si–Si bonds", "doubts": ["Some of these results are doubtful; see the notes after them."], "sort": "scission of its P–H bond", "lengths_at_its_top_Å": {"P–H, parting": 1.44, "Si–Si, parting": 3.74, "P–Si, forming": 2.27, "H–Si, forming": 2.36}, "barrier_eV": {"r²SCAN+rVV10": 1.51, "rev-vdW-DF2": 1.45, "optB88-vdW": 1.47, "HSE06-D3(BJ)": 1.47, "ωB97M-V": 1.81, "spread": "0.36 eV (24%)"}, "top_eV": {"r²SCAN+rVV10": 1.31, "rev-vdW-DF2": 1.24, "optB88-vdW": 1.21, "HSE06-D3(BJ)": 1.16, "ωB97M-V": 1.52, "spread": "0.36 eV (27%)"}, "reaction_energy_eV": {"r²SCAN+rVV10": -0.32, "rev-vdW-DF2": -0.3, "optB88-vdW": -0.4, "HSE06-D3(BJ)": -0.41, "ωB97M-V": -0.38, "spread": "0.11 eV (34%)"}, "vibrations": "calculated", "log10_prefactor_per_second_at_500_C": 11.4, "notes_on_the_results": {"doubts": ["By r²SCAN+rVV10 at 500 °C its product mostly falls back, so its rate rests on the assumed further step, and would be higher if that is quicker."]}}, "log10_rate_of_the_fastest_reaction_per_site_per_second": {"r²SCAN+rVV10": [-9.2, -9.2, -9.4], "rev-vdW-DF2": [-9.2, -9.3, -9.1], "optB88-vdW": [-8.6, -8.7, -8.9], "HSE06-D3(BJ)": [-8.5, -8.7, -8.9], "ωB97M-V": [-10.4, -9.1, -9.0], "spread": [1.9, 0.6, 0.5]}, "other_reactions": [{"equation": "Si–H* + PH₃ → Si–PH₂* + H₂", "r²SCAN+rVV10": {"top_eV": 1.92, "reaction_energy_with_the_by_product_in_the_gas_eV": -0.27}}]}, "SiO₂": {"cell": "1.45 nm², 101 atoms before the gas, 1×1 k-points and 540 eV", "whole_molecule": {"held_by": "1 hydrogen bond between its P and the face's H", "shortest_distances_Å": {"its P to the face's H": 2.31}, "bader_charge_of_the_bound_molecule_e": 0.07, "binding_energy_eV": {"r²SCAN+rVV10": -0.48, "rev-vdW-DF2": -0.47, "optB88-vdW": -0.56, "HSE06-D3(BJ)": -0.56, "ωB97M-V": -0.46, "spread": "0.10 eV (21%)"}, "vibrations": "calculated", "desorption": {"log10_prefactor_per_second_at_500_C": 14.3, "log10_rate_constant_per_second": {"r²SCAN+rVV10": [12.0, 12.3, 12.5], "rev-vdW-DF2": [12.1, 12.4, 12.6], "optB88-vdW": [11.4, 11.8, 12.1], "HSE06-D3(BJ)": [11.4, 11.8, 12.1], "ωB97M-V": [12.1, 12.4, 12.6], "spread": [0.7, 0.6, 0.5]}}}, "fastest_reaction_by_r²SCAN+rVV10_at_500_C": {"equation": "O–H* + PH₃ → O–PH₂* + H₂", "sort": "exchange of its H with the face's O–H", "lengths_at_its_top_Å": {"O–H, parting": 1.14, "P–H, parting": 1.73, "H–H, forming": 1.12, "P–O, forming": 1.93}, "barrier_eV": {"r²SCAN+rVV10": 2.99, "rev-vdW-DF2": 2.85, "optB88-vdW": 2.92, "HSE06-D3(BJ)": 3.07, "ωB97M-V": 3.19, "spread": "0.34 eV (11%)"}, "top_eV": {"r²SCAN+rVV10": 2.51, "rev-vdW-DF2": 2.38, "optB88-vdW": 2.36, "HSE06-D3(BJ)": 2.51, "ωB97M-V": 2.73, "spread": "0.37 eV (15%)"}, "reaction_energy_with_the_by_product_in_the_gas_eV": {"r²SCAN+rVV10": 0.12, "rev-vdW-DF2": 0.05, "optB88-vdW": -0.04, "HSE06-D3(BJ)": 0.1, "ωB97M-V": 0.13, "spread": "0.17 eV (142%)"}, "desorption_barrier_of_the_by_product_eV": {"r²SCAN+rVV10": 0.07, "rev-vdW-DF2": 0.06, "optB88-vdW": 0.08, "HSE06-D3(BJ)": 0.07, "ωB97M-V": 0.08, "spread": "0.02 eV"}, "vibrations": "calculated", "log10_prefactor_per_second_at_500_C": 11.0}, "log10_rate_of_the_fastest_reaction_per_site_per_second": {"r²SCAN+rVV10": [-17.0, -15.3, -13.4], "rev-vdW-DF2": [-16.7, -14.4, -12.7], "optB88-vdW": [-16.6, -14.3, -12.5], "HSE06-D3(BJ)": [-16.5, -15.3, -13.4], "ωB97M-V": [-17.4, -16.5, -14.7], "spread": [0.9, 2.2, 2.2]}, "other_reactions": [{"equation": "PH₃ → PH₂* + H*, with the H going to the face's O, opening one of the face's Si–O bonds", "r²SCAN+rVV10": {"top_eV": 1.92, "reaction_energy_eV": 0.66}, "notes_on_the_results": {"doubts": ["At 500 °C its product mostly falls back."]}}]}}, "comparison": {"about": "These are calculated steps on ideal slabs, and no forecast of whether or where a film grows, even where the methods agree. A rule that we built on such steps called 22 of 50 published cases of selective deposition rightly (44%), where always saying “no selectivity” gets 25. What follows comes from the same states as the rates above. The precursor's uptake is how often an empty site gains it for at least a second. Where the bound molecule stays that long, every collision is assumed to count, less any that a calculated saddle before that state turns back. Otherwise it's the collisions times the chance of its likeliest reaction that leaves its central atom there. It has a range where a product can fall back or carry that atom off, or where the whole molecule, if it ignored its neighbours, would fill most sites but leaves within a second, as the further step that uses that state up takes a second or no time. Where r²SCAN+rVV10 has a by-product leave within that second, its calculated exit is the further step, and gives no range.", "log10_of_the_precursor's_uptake_on_H-terminated Si_over_that_on_SiO₂": {"r²SCAN+rVV10": ["3.8 to 7.7", "1.9 to 7.8", "0.2 to 7.0"], "rev-vdW-DF2": ["3.3 to 7.5", "1.4 to 7.4", "0.1 to 6.7"], "optB88-vdW": ["4.1 to 8.0", "2.1 to 7.5", "0.5 to 6.7"], "HSE06-D3(BJ)": ["4.0 to 8.0", "2.0 to 8.8", "0.3 to 7.9"], "ωB97M-V": ["4.0 to 6.9", "3.2 to 7.3", "1.6 to 7.1"], "spread": [1.1, 1.8, 1.5]}, "at_500_C": "By r²SCAN+rVV10, on H-terminated Si the precursor is taken up by reacting (PH₃ → PH₂* + H*, opening one of the face's Si–Si bonds), at about 10^-9 s⁻¹, or at about 10^-7 s⁻¹ if that product, which can fall back, is used up at once. On H-terminated Si every H is taken to stay, but some may leave as H₂ at this temperature, and the uptake at the freed atoms, which is left out, could be far faster and so overturn any lead of the other face's. On SiO₂ the precursor is taken up by reacting (O–H* + PH₃ → O–PH₂* + H₂), at under 10^-10 s⁻¹. Its calculated uptake is at least tenfold faster on H-terminated Si by all 5 methods. It's under 10^-4 s⁻¹ on both by all 5 methods."}, "run_times": {"about": "Measured hours of all the calculations that this pair draws on, most of which other records share. A card is a GPU.", "programs": ["dft", "dft", "PET-MAD-S 1.6.0", "simple-dftd3 1.7"], "r²SCAN+rVV10": {"core_hours": 81.54}, "rev-vdW-DF2": {"core_hours": 5.76}, "optB88-vdW": {"core_hours": 4.77}, "HSE06-D3(BJ)": {"core_hours": 21.96, "card_hours": 0.01}, "ωB97M-V": {"core_hours": 107.23, "card_hours": 0.02}, "searches, and other runs": {"core_hours": 92.05, "card_hours": 0.1}}}